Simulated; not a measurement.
{"formula": "Li4SnIrO6", "space_group": "C2", "property": "refractive index and optical absorption", "method": {"name": "r²SCAN by independent particles, moved to HSE06's gap, without excitons, local fields, phonons or spin–orbit coupling", "program": "The DFT code (and the DFT code for the ground state's spin–orbit coupling)", "known_error": "We have no test on magnets, and in our tests on 54 other crystals with direct gaps over 1.2 eV, it missed the refractive index measured below the gap by 3% on average."}, "notes": ["Spin–orbit coupling, which is left out, may change the gap and this spectrum.", "The onsets share the error of HSE06's gap. In our one test on a magnet of a 4d or 5d metal HSE06's gap was about 2 eV wider than the measured one, and in 44 magnetic insulators of 3d metals it missed by 0.7 eV on average.", "The remaining notes are on the crystal's structure and ground state.", "The magnetic orders were compared without spin–orbit coupling, which is strong on Ir, and can change which is lowest.", "r²SCAN can choose the wrong magnetic order, or give one to a crystal that really has none."], "caution": "Some of these results are doubtful; see the notes after them.", "structure": {"cell": {"a": 5.264, "b": 9.075, "c": 5.132, "beta": 109.54}, "sites": [["Li", "2a", 0, 0, 0], ["Li", "2a", 0, 0.3168, 0], ["Li", "2a", 0, 0.622, 0], ["Li", "2b", 0, 0.1452, 0.5], ["Sn", "2b", 0, 0.8159, 0.5], ["Ir", "2b", 0, 0.4799, 0.5], ["O", "4c", 0.2282, 0.6452, 0.7335], ["O", "4c", 0.2484, 0.4751, 0.2622], ["O", "4c", 0.2425, 0.328, 0.7313]], "relaxed_in": "r²SCAN", "starting_structure": "a calculated one from the Open Quantum Materials Database"}, "values": {"refractive_index_at_long_wavelengths": 2.22, "electronic_permittivity": 4.95, "refractive_index_at_589_nm": 2.26, "refractive_index_at_589_nm_by_polarisation": {"along b": 3.14, "at 5° from a": 1.52, "nearly perpendicular to the ab plane": 2.13}, "birefringence_at_long_wavelengths": 0.479, "birefringence_at_589_nm": 1.622, "abbe_number": null, "onset_of_direct_absorption_at_1_per_μm_eV": 1.72, "onset_above_band_gap_eV": 0.01, "onset_of_direct_absorption_at_10_per_μm_eV": 1.78, "direct_absorption_at_589_nm_per_μm": 29, "efficiency_of_an_ideal_solar_cell_0.5_μm_thick_by_direct_absorption_percent": 22.0}, "ground_state": {"method": "r²SCAN", "program": "The DFT code, and the DFT code for spin–orbit coupling, in r²SCAN's locally collinear form", "energy_above_hull_meV_per_atom": 22, "magnetic_order": "antiferromagnetic"}, "notes_on_the_results": {"notes": ["Every transition is moved up by 1.30 eV, which makes the least direct gap 1.72 eV, as in HSE06. That is also its band gap, to within 0.02 eV.", "The transition across r²SCAN's least direct gap is forbidden or nearly so: its Kane energy 2|p|²/m is under 0.01 eV. No transition at that point up to 3.0 eV higher has a mean Kane energy of 1 eV. But absorption is strong just above that gap, so the transition across the least direct gap doesn't describe the edge.", "Some polarisation reaches 1 per μm at 1.72 eV, and at 2.04 eV all of them do, a spread of 0.32 eV. The first polarisation lies along a and the last nearly perpendicular to the ab plane, 82° apart.", "Up to 9 eV, the mean ε₂, smoothed by 0.1 eV, has 5 peaks, of which the lowest in energy and the most prominent are 5.8 at 2.1 eV, 1.4 at 4.1 eV, 1.3 at 6.1 eV and 6.9 at 8.0 eV.", "Light of 589 nm lies above the direct gap, so the index there is the real part of a complex one, which we haven't tested and which can change fast with the wavelength. The mean index doesn't rise from 656 nm to 486, where it is 2.59 and 1.52, so it has no Abbe number.", "The mean indices, the absorption, its onsets and the efficiency are from n and k averaged over the three principal polarisations, whose permittivities are the eigenvalues of the complex tensor. The electronic permittivity is the mean of those eigenvalues in the static limit, and so needn't be the mean index squared. At 589 nm the three polarisations have indices of 1.53, 2.12 and 3.14, and coefficients 4πk/λ of 9.0, 2.4 and 75 per μm. The onsets that are given for single polarisations are for linear ones, which needn't be these. Where the polarisations differ much, a real film or powder can be far from their mean, depending on its grains' size and orientation. Strong transitions at lower photon energies push at least one polarisation's ε₁ near or below zero there. Local fields and those transitions' lifetimes would move and weaken that resonance, so the values at this wavelength are only rough.", "Sunlight (AM1.5G) offers 22.2 mA/cm² above the band gap of 1.71 eV, of which a film 500 nm thick on a mirror, with no reflection at its front, absorbs 17.0. With only the radiative loss of a perfect absorber with that gap, a film's efficiency would be 22.0%. That is as uncertain as the absorption near the edge.", "At photon energies where a polarisation has a negative ε₁ and an ε₂ under 0.05, it reflects light and hardly absorbs it, so its k counts as zero in the absorption, the onsets and the efficiency. That holds for a uniform film, and for these smeared lines, which have no far tails. Lines with tails could absorb much of that light, and so could a film of very fine grains, unless all three ε₁ are negative. Counting that k would raise the efficiency from 22.0 to 23.4%.", "The shift exceeds the gap that it corrects, so the strength of the absorption near the edge is uncertain. Where that absorption is strong, the index is uncertain too, even at long wavelengths. In a magnet one shift for all transitions is crude, and those within an ion's own shell, which colour many such crystals, are missing. If p, d or f levels of Ir form a band edge, spin–orbit coupling mixes them, which can brighten a weak or forbidden transition, though not one that parity forbids, and can shrink the spread between polarisations.", "HSE06 can hold up moments and open a false gap in a compound of a 4d or 5d metal that is really a metal, as many ruthenates and molybdates are.", "The remaining notes are on the crystal's structure and ground state.", "Without a U, the gap in r²SCAN of a compound with moments on an open d shell can be several times too narrow.", "Spin–orbit coupling takes the ground state's largest spin moment from 0.48 to 0.16 μB.", "The two runs' gaps are 0.51 eV with the coupling and 0.37 eV without it, and the gap that is given adds that change to the ground state's own. The spins' common axis was held where it started, and another may be lower in energy.", "With spin–orbit coupling, Ir's spin density can point many ways within each atom, and r²SCAN has no unique form for that. The run with it takes the locally collinear form, which follows the spin's direction at each point. The gap and Ir's spin can depend strongly on that choice, and on the code. The projected form, which is the DFT code's default and takes only the spin along one axis, tends to give narrower gaps, and the multicollinear form wider ones. None is known to be the most accurate."]}, "run_times": {"this_property": ["HSE06 single point with band energies (24 atoms, 32 k-points, bands at 7 k-points, spin-polarised): 93 s on 16 vCPUs (Intel Xeon).", "r²SCAN single point with independent-particle optics (24 atoms, 160 k-points, 147 bands, k·p interpolation between the k-points, spin-polarised): 2.3 min on 16 vCPUs (Intel Xeon).", "r²SCAN single point with independent-particle optics (24 atoms, 160 k-points, 1 k-point for the optics, 37 empty bands, spin-polarised): 20 s on 16 vCPUs (AMD EPYC).", "Together these used 67 vCPU-minutes."]}}